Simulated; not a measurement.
{"formula": "K4RuH6", "space_group": "R-3c", "property": "effective masses", "method": {"name": "r²SCAN without spin–orbit coupling or phonons, as the bare bands' conductivity masses, averaged over each edge's carriers at 300 K", "program": "The DFT code and BoltzTraP2 26.3.1"}, "notes": ["A carrier's mass is the harmonic mean over directions.", "The distance to the next band is the least at one k-point, among the states within 0.1 eV of the edge.", "The remaining notes are on the crystal's structure and ground state.", "The gap in r²SCAN is typically 20 to 30% too narrow, by our tests."], "caution": "Some of these results are doubtful; see the notes after them.", "values": {"electron_mass_mₑ": 0.57, "electron_masses_by_direction_mₑ": {"in the ab plane": 0.63, "along c": 0.47}, "electron_density_of_states_mass_mₑ": 0.56, "effective_density_of_conduction_states_at_300_K_per_cm3": 1e+19, "conduction_bottom_at": "Γ", "distance_to_the_next_conduction_band_eV": 0.73, "hole_mass_mₑ": 5.7, "hole_masses_by_direction_mₑ": {"in the ab plane": 40, "along c": 2.1}, "hole_density_of_states_mass_mₑ": 9.9, "effective_density_of_valence_states_at_300_K_per_cm3": 7.8e+20, "valence_top_at": "Γ", "distance_to_the_next_valence_band_eV": 0.0}, "structure": {"cell": {"a": 10.131, "c": 12.896}, "sites": [["K", "6a", 0, 0, 0.25], ["K", "18e", 0.3711, 0, 0.25], ["Ru", "6b", 0, 0, 0], ["H", "36f", 0.0191, 0.1514, 0.4216]], "relaxed_in": "r²SCAN", "starting_structure": "a calculated one from the Alexandria database"}, "ground_state": {"method": "r²SCAN", "program": "dft", "energy_above_hull_meV_per_atom": 17, "magnetic_order": "none"}, "notes_on_the_results": {"notes": ["The gap of these bands, 1.28 eV, is well under HSE06's with spin–orbit coupling, 2.21, but HSE06 can overstate the gaps of such compounds, so either may be the nearer."], "on_the_method": {"known_error": "We have no test on bands as narrow as its holes', whose masses depend strongly on the functional, and whose real carriers often hop as small polarons."}}, "run_times": {"this_property": ["r²SCAN single point with band energies, 6 runs (22 atoms, 32 k-points): from 5 s (bands at 30 k-points) to 25 s (bands at 320 k-points) on 16 vCPUs (Intel Xeon), summing to 86 s.", "BoltzTraP2, band interpolation and Boltzmann transport (22 atoms, 7 bands, 412 irreducible k-points): 7 s on 4 vCPUs (AMD EPYC).", "Together these used 23 vCPU-minutes."]}}